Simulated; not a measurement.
{"formula": "ZnIn2O4", "space_group": "Fd-3m", "property": "Seebeck coefficient against doping and temperature", "of": {"carriers": "holes"}, "method": {"name": "Boltzmann equation at a constant relaxation time, on HSE06's bands with spin–orbit coupling, as our own script fitted them to its levels and r²SCAN's", "program": "The DFT code and BoltzTraP2 26.3.1", "known_error": "In our only tests with gaps over 1 eV in r²SCAN, on three oxides and TiCoSb, whose gaps reach 2.2 eV, it fell short of all 14 measured coefficients, typically by a third."}, "notes": ["BoltzTraP2 interpolated the bands from 99 k-points that symmetry leaves distinct, and misses further points near the edges by about 2 meV.", "Each mass is that of one parabolic band with as many holes and the same conductivity or Seebeck coefficient.", "While one sign of carrier conducts, the coefficient depends on how the relaxation time changes with energy, and not on its length. The second set of values has scattering in proportion to the density of states, which in doped crystals missed measurements by more, nearly always falling short, and sometimes had the wrong sign.", "Doping only moves the Fermi level in the static crystal's bands, which is crude at 10²¹ per cm³. Phonon drag and polarons are left out, and whether the crystal can be so doped or so heated isn't calculated.", "The remaining notes are on the crystal's structure and ground state.", "The gap of an oxide of Zn, Cd, In or tetravalent Sn in r²SCAN is often half the real one."], "caution": "Some of these results are doubtful; see the notes after them.", "structure": {"origin_choice": 2, "cell": {"a": 8.925}, "sites": [["Zn", "8a", 0.125, 0.125, 0.125], ["In", "16d", 0.5, 0.5, 0.5], ["O", "32e", 0.256, 0.256, 0.256]], "relaxed_in": "r²SCAN", "starting_structure": "a calculated one from the Materials Project"}, "values": {"net_doping_per_cm3": [1e+18, 1e+19, 1e+20, 1e+21], "seebeck_coefficient_microvolt_per_K": {"300 K": [860, 662, 463, 263], "600 K": [894, 695, 497, 297], "900 K": [917, 719, 521, 322]}, "seebeck_coefficient_with_scattering_by_density_of_states_microvolt_per_K": {"300 K": [893, 694, 496, 298], "600 K": [920, 722, 523, 323], "900 K": [932, 734, 535, 335]}, "conductivity_over_relaxation_time_1e18_per_ohm_m_s": {"300 K": [0.0057, 0.057, 0.57, 5.7], "600 K": [0.0053, 0.053, 0.52, 5.2], "900 K": [0.0049, 0.049, 0.49, 4.9]}, "fermi_level_below_the_valence_band_top_eV": {"300 K": [-0.21, -0.15, -0.09, -0.03], "600 K": [-0.45, -0.33, -0.21, -0.09], "900 K": [-0.7, -0.52, -0.34, -0.16]}, "conductivity_mass_in_electron_masses": {"300 K": [4.9, 4.9, 4.9, 4.9], "600 K": [5.4, 5.4, 5.4, 5.4], "900 K": [5.7, 5.7, 5.7, 5.8]}, "seebeck_mass_in_electron_masses": {"300 K": [17, 17, 17, 16], "600 K": [11, 11, 11, 11], "900 K": [8.9, 8.9, 8.9, 8.7]}, "highest_power_factor_over_relaxation_time_1e10_W_per_m_K2_s": {"300 K": 39, "600 K": 46, "900 K": 50}, "doping_at_that_power_factor_per_cm3": {"300 K": 1e+21, "600 K": 1e+21, "900 K": 1e+21}, "seebeck_coefficient_at_that_power_factor_microvolt_per_K": {"300 K": 263, "600 K": 297, "900 K": 322}, "gap_of_these_bands_eV": 2.95}, "ground_state": {"method": "r²SCAN", "program": "dft", "energy_above_hull_meV_per_atom": 33, "magnetic_order": "none"}, "notes_on_the_results": {"notes": ["The bands are r²SCAN's, corrected by a fit to HSE06's own levels at 34 k-points. Near the edges the fit misses a point that is left out of it by about 3 meV, on average.", "The bands have a gap of 2.95 eV, against a gap of 1.92 eV in r²SCAN with spin–orbit coupling.", "Within 0.3 eV of their top, the valence bands have maxima at L (one valley), at L (4 valleys), at Γ (one valley, shared by 2 bands, 0.02 eV lower), at Γ (one valley, shared by 3 bands, 0.12 eV lower) and further off at other points. Valleys with a barrier of under 15 meV between them count as one.", "The highest power factor is sought among the dopings of 10¹⁷ to 10²¹ per cm³ that give the coefficient the carriers' own sign, and leave the Fermi level within 0.5 eV of the gap. At 300, 600 and 900 K it is still rising at one of those limits.", "The remaining notes are on the crystal's structure and ground state.", "Learned potentials relaxed some other structures of this formula and put them higher, and DFT didn't calculate them, so one may still be lower."]}, "run_times": {"this_property": ["r²SCAN+SOC single point with band energies, 4 runs (14 atoms, 4×4×4 k-mesh): from 8 s (bands at 16 k-points) to 20 s (bands at 77 k-points) on 16 vCPUs (AMD EPYC), summing to 44 s.", "r²SCAN+SOC single point with band energies, 2 runs (14 atoms, 4×4×4 k-mesh, bands at 4 k-points): 19 to 22 s each on 4 vCPUs (AMD EPYC).", "Gaussian-process model of a hybrid's correction to the bands, 3 runs: 1 to 2 s each on 4 vCPUs (Intel Xeon), summing to 4 s.", "HSE06+SOC single point with band energies, 2 runs (14 atoms, 3×3×3 k-mesh, light settings): 88 s (bands at 12 k-points) and 1.9 min (bands at 18 k-points) on 16 vCPUs (AMD EPYC).", "BoltzTraP2, band interpolation and Boltzmann transport (14 atoms, 12 bands, 99 irreducible k-points): 7 s on 4 vCPUs (Intel Xeon).", "BoltzTraP2, band interpolation and search for valleys (14 atoms, 12 bands, 99 irreducible k-points): 3 s on 4 vCPUs (Intel Xeon).", "Together these used 69 vCPU-minutes."]}}